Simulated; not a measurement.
{"material": "amorphous SiO₂/largely crystalline HfO₂ with an oxide layer of 50% Be and 50% Ra", "family": "dipole layers between amorphous silica and largely crystalline hafnia", "design": {"dopant": "Ra", "codopant": "Be", "share": 50}, "added_cations_1e14_per_cm2": {"Be": 3.63, "Ra": 3.63}, "method": "Learned potentials made this structure. NEP89 quenched the two films, and PET-MAD relaxed them, and then, with every mass set to 25 u, melted the middle of the stack at 5000 K, held it at 3200 K for 4.5 ps, cooled it to 1400 K in 9 ps and then to 100 K, and relaxed it. r²SCAN at 500 eV (PAW, Γ point, dipole correction) then relaxed it for up to 12 steps, towards 0.12 eV/Å. Atoms tagged 0 stayed where the potentials put them, and those tagged 2 moved as one body. The undoped stacks' and crystalline oxides' values were calculated beforehand in the DFT code, with the same PAW files. A threshold shift is the vacuum step of a blank, which is the same stack with a layer of HfO₂, less this stack's.", "check_against_measurements": "This method missed its check: for six elements, differences between mean shifts were 0.32 V off, where 0.25 was allowed and predicting no change gives 0.44. That supports a large change's direction, and not its size. The other quantities are unchecked. No measured shift was compared for Be. No measured shift was compared for Ra.", "limits": "There is no silicon channel, gate metal or fixed charge, and the layer was put at the interface by hand. The potentials have no explicit long-range electrostatics. PET-MAD's energies favour large dipoles more than r²SCAN's do, so it probably exaggerates differences between layers. The slab's free faces can set its gap. The melt's height is fixed by an assumed volume for each oxide, which the added thickness mostly repeats.", "note": "This is one small glass. Its step scatters from glass to glass by 0.6 to 1.2 V, depending on the layer, so only the mean of many is a prediction. A state's shares are as the DFT code divides it among the atoms, and another division would give other shares.", "zero_of_the_shifts": "The blank only adds HfO₂ to HfO₂, which should shift nothing, yet its vacuum step lies 0.26 ± 0.05 V from that of the stack with no layer, for an unknown cause. So the zero of these shifts is unsure by about that much, and those from the blank were mostly more negative than the measured ones.", "threshold_shift_of_all_cells_V": {"mean": -0.628, "standard_error": 0.077, "cells": 128, "mean_from_the_stack_with_no_layer": -0.363}, "r2SCAN": {"vacuum_step_hafnia_less_silica_eV": -0.781, "slab_gap_eV": 3.428, "highest_filled_state_shares": {"O": 0.93, "Si": 0.0, "Hf": 0.01, "Ra": 0.02, "Be": 0.04}, "lowest_empty_state_shares": {"O": 0.5, "Si": 0.02, "Hf": 0.15, "Ra": 0.31, "Be": 0.03}, "threshold_shift_V": -1.142, "largest_force_left_eV_per_angstrom": 0.102, "dopants": {"Be": {"effective_coordination_number": 2.94, "oxygen_bond_angstrom": 1.563, "share_of_its_oxygens_on_Si": 0.2, "share_of_its_oxygens_on_Hf": 0.7}, "Ra": {"effective_coordination_number": 5.45, "oxygen_bond_angstrom": 2.79, "share_of_its_oxygens_on_Si": 0.33, "share_of_its_oxygens_on_Hf": 0.62}}, "Si_O_Si_bridges": 47, "oxygens_on_one_Si": 3, "O_O_bonds": 0}, "structure_from_the_learned_potentials": {"cell_angstrom": [10.5, 10.5, 29.0], "elements": "O O O O O Si O Si O O O O Si O Si O Si O Si O O O O Si O Si Si Si O Si O O O Si O Si Si O Si Si O O Si O O Si O Si O O O O O O O Si Si O O O O Si O O O O O O Si O O Si O O O O Hf O Hf Hf Hf Hf O O O O O O O Hf O O O O O O Hf O Hf Hf O O O O O O Hf O O O O Hf O Hf O O O Hf O Hf O O O O Hf O O O O O Hf Hf Hf O O Hf Hf O O Hf O Hf Hf Hf Ra Be O O Be Ra Be O O O O O Ra Be O Ra", "tags": "1110100010101001100111111110100100011111110100100011001110100000010000101121112222212122212111212212111121221121212122222211221222121111121121121111111111111111", "positions_angstrom": [[4.05, 2.081, 10.216], [2.709, 7.827, 10.187], [5.905, 6.394, 12.001], [7.817, 4.798, 8.145], [0.017, 3.974, 12.294], [1.522, 1.25, 6.394], [5.402, 3.393, 7.888], [4.64, 0.647, 6.525], [8.197, 9.928, 14.658], [2.52, 8.545, 5.574], [3.908, 4.585, 9.939], [1.077, 5.396, 6.875], [4.385, 0.626, 9.591], [9.558, 6.74, 8.106], [8.636, 4.002, 6.989], [9.547, 1.004, 9.59], [3.055, 7.894, 11.786], [3.071, 0.876, 6.28], [10.462, 2.067, 8.748], [4.114, 9.008, 12.293], [1.744, 8.381, 12.61], [7.612, 6.667, 10.016], [4.802, 0.92, 13.324], [9.794, 5.269, 11.643], [0.353, 1.313, 11.884], [0.214, 8.28, 12.076], [5.214, 10.246, 12.288], [1.106, 8.886, 6.291], [8.31, 5.433, 12.314], [4.436, 5.568, 5.893], [0.708, 10.421, 5.831], [0.722, 2.946, 9.892], [4.964, 9.688, 5.892], [10.241, 6.297, 6.687], [1.336, 2.779, 5.788], [8.138, 9.443, 13.057], [4.773, 5.555, 12.777], [8.504, 0.127, 11.941], [3.772, 3.409, 11.066], [9.826, 0.304, 11.046], [3.421, 6.412, 12.379], [9.588, 4.996, 10.073], [2.011, 4.146, 6.421], [0.007, 9.322, 10.828], [1.316, 8.785, 7.918], [4.153, 4.334, 8.373], [2.381, 3.162, 11.881], [5.995, 3.208, 6.364], [0.04, 7.7, 5.909], [4.352, 5.691, 7.514], [0.051, 6.689, 11.78], [9.864, 8.899, 13.287], [7.597, 3.036, 6.258], [9.241, 5.176, 6.019], [3.026, 10.243, 9.465], [0.853, 2.806, 11.481], [7.422, 6.666, 11.631], [9.753, 3.099, 7.73], [8.015, 8.0, 12.209], [5.626, 4.54, 5.499], [3.855, 8.33, 7.813], [4.02, 8.399, 6.183], [4.667, 7.1, 5.447], [5.421, 1.825, 5.76], [1.115, 1.322, 7.939], [5.418, 0.039, 10.701], [2.792, 3.655, 7.774], [5.012, 0.698, 8.11], [2.661, 8.774, 8.835], [3.067, 4.83, 5.379], [4.726, 3.995, 12.239], [8.626, 5.834, 9.075], [3.87, 0.282, 17.973], [4.01, 5.527, 17.872], [2.226, 2.037, 23.62], [4.983, 5.406, 14.351], [4.038, 9.445, 19.482], [7.867, 8.279, 17.796], [7.476, 8.434, 23.193], [2.224, 5.848, 22.098], [0.475, 8.435, 23.195], [0.476, 3.184, 23.195], [7.476, 6.961, 21.805], [9.24, 0.351, 19.831], [0.475, 9.686, 21.61], [9.284, 1.356, 16.053], [0.476, 1.713, 21.805], [5.726, 7.289, 23.619], [0.476, 4.436, 21.612], [5.689, 6.78, 18.162], [9.223, 9.728, 23.566], [2.28, 8.336, 19.68], [2.198, 5.586, 19.813], [0.6, 0.254, 17.981], [9.224, 2.037, 23.619], [9.183, 3.064, 19.577], [3.976, 8.434, 23.196], [7.474, 1.711, 21.805], [5.678, 1.573, 17.956], [5.725, 5.848, 22.097], [7.499, 5.644, 18.1], [3.731, 2.856, 17.797], [0.449, 8.006, 18.006], [5.658, 5.544, 19.911], [2.225, 7.287, 23.621], [6.343, 7.12, 16.202], [5.724, 0.598, 22.094], [9.225, 7.287, 23.62], [5.702, 0.311, 19.887], [0.274, 5.476, 17.882], [3.973, 4.434, 21.614], [0.484, 9.441, 19.545], [7.475, 9.685, 21.609], [2.275, 6.893, 18.207], [3.973, 9.684, 21.612], [5.662, 3.024, 19.51], [2.223, 9.729, 23.569], [2.224, 0.599, 22.096], [0.476, 6.962, 21.806], [9.225, 0.599, 22.094], [5.725, 2.038, 23.62], [5.724, 4.48, 23.571], [7.246, 1.988, 14.325], [9.264, 5.527, 20.011], [7.475, 3.183, 23.195], [3.975, 1.712, 21.806], [2.215, 3.047, 19.867], [3.975, 6.96, 21.809], [7.473, 4.435, 21.612], [2.222, 4.479, 23.572], [7.418, 4.129, 19.46], [9.225, 5.848, 22.096], [7.512, 9.552, 19.463], [7.438, 2.917, 17.698], [7.398, 0.397, 17.952], [2.206, 1.597, 18.455], [3.958, 4.176, 19.475], [9.225, 4.477, 23.568], [2.232, 0.317, 20.013], [9.185, 1.621, 18.036], [5.726, 9.729, 23.568], [0.441, 4.143, 19.473], [9.233, 6.874, 18.514], [3.975, 3.183, 23.196], [7.533, 4.366, 15.243], [5.807, 1.497, 14.459], [0.59, 2.765, 17.901], [6.446, 9.559, 13.04], [0.253, 6.296, 16.499], [0.208, 9.549, 15.612], [8.184, 0.992, 15.022], [5.809, 8.288, 19.509], [3.956, 8.042, 17.791], [9.233, 8.321, 19.909], [9.262, 6.812, 16.208], [1.737, 6.552, 16.154], [3.013, 4.24, 15.521], [7.813, 7.522, 16.431], [5.358, 1.372, 15.96], [4.776, 9.114, 15.391]]}, "structure_after_r2SCAN": {"cell_angstrom": [10.5, 10.5, 29.0], "elements": "O O O O O Si O Si O O O O Si O Si O Si O Si O O O O Si O Si Si Si O Si O O O Si O Si Si O Si Si O O Si O O Si O Si O O O O O O O Si Si O O O O Si O O O O O O Si O O Si O O O O Hf O Hf Hf Hf Hf O O O O O O O Hf O O O O O O Hf O Hf Hf O O O O O O Hf O O O O Hf O Hf O O O Hf O Hf O O O O Hf O O O O O Hf Hf Hf O O Hf Hf O O Hf O Hf Hf Hf Ra Be O O Be Ra Be O O O O O Ra Be O Ra", "tags": "1110100010101001100111111110100100011111110100100011001110100000010000101121112222212122212111212212111121221121212122222211221222121111121121121111111111111111", "positions_angstrom": [[4.064, 2.065, 10.201], [2.679, 7.806, 10.157], [5.908, 6.356, 12.046], [7.817, 4.798, 8.145], [0.047, 4.012, 12.262], [1.522, 1.25, 6.394], [5.402, 3.393, 7.888], [4.64, 0.647, 6.525], [8.202, 10.06, 14.566], [2.52, 8.545, 5.574], [3.891, 4.571, 9.931], [1.077, 5.396, 6.875], [4.387, 0.61, 9.587], [9.558, 6.74, 8.106], [8.636, 4.002, 6.989], [9.536, 1.013, 9.564], [3.037, 7.849, 11.758], [3.071, 0.876, 6.28], [10.462, 2.067, 8.748], [4.128, 8.935, 12.228], [1.74, 8.371, 12.589], [7.592, 6.643, 10.01], [4.671, 0.891, 13.21], [9.798, 5.294, 11.619], [0.332, 1.343, 11.856], [0.212, 8.3, 12.05], [5.188, 10.207, 12.234], [1.106, 8.886, 6.291], [8.332, 5.467, 12.312], [4.436, 5.568, 5.893], [0.708, 10.421, 5.831], [0.735, 2.957, 9.869], [4.964, 9.688, 5.892], [10.241, 6.297, 6.687], [1.336, 2.779, 5.788], [8.108, 9.483, 13.01], [4.739, 5.516, 12.766], [8.48, 0.138, 11.869], [3.785, 3.386, 11.056], [9.82, 0.316, 11.018], [3.393, 6.352, 12.304], [9.584, 4.985, 10.057], [2.011, 4.146, 6.421], [0.033, 9.351, 10.802], [1.316, 8.785, 7.918], [4.153, 4.334, 8.373], [2.393, 3.141, 11.868], [5.995, 3.208, 6.364], [0.04, 7.7, 5.909], [4.352, 5.691, 7.514], [0.053, 6.715, 11.717], [9.819, 8.891, 13.233], [7.597, 3.036, 6.258], [9.241, 5.176, 6.019], [3.019, 10.242, 9.456], [0.862, 2.826, 11.459], [7.405, 6.672, 11.63], [9.753, 3.099, 7.73], [7.953, 8.04, 12.153], [5.626, 4.54, 5.499], [3.855, 8.33, 7.813], [4.02, 8.399, 6.183], [4.667, 7.1, 5.447], [5.421, 1.825, 5.76], [1.115, 1.322, 7.939], [5.432, -0.011, 10.65], [2.792, 3.655, 7.774], [5.012, 0.698, 8.11], [2.661, 8.774, 8.835], [3.067, 4.83, 5.379], [4.767, 3.967, 12.191], [8.626, 5.834, 9.075], [3.602, 0.438, 17.786], [3.726, 5.689, 17.709], [1.956, 2.186, 23.457], [4.856, 5.343, 14.333], [3.769, 9.61, 19.302], [7.669, 8.49, 17.636], [7.205, 8.584, 23.03], [1.954, 5.997, 21.935], [0.205, 8.585, 23.032], [0.205, 3.333, 23.032], [7.206, 7.11, 21.642], [8.963, 0.514, 19.687], [0.204, 9.835, 21.448], [9.083, 1.625, 15.905], [0.206, 1.862, 21.642], [5.456, 7.438, 23.456], [0.206, 4.585, 21.449], [5.4, 6.942, 17.975], [8.953, 9.878, 23.403], [2.018, 8.5, 19.525], [1.926, 5.749, 19.662], [0.313, 0.459, 17.863], [8.954, 2.186, 23.456], [8.94, 3.236, 19.393], [3.706, 8.583, 23.033], [7.204, 1.861, 21.642], [5.426, 1.779, 17.799], [5.454, 5.997, 21.934], [7.228, 5.828, 17.96], [3.488, 3.019, 17.68], [0.183, 8.199, 17.883], [5.379, 5.718, 19.753], [1.955, 7.437, 23.458], [6.095, 7.35, 16.079], [5.454, 0.748, 21.932], [8.955, 7.436, 23.457], [5.429, 0.476, 19.722], [0.023, 5.673, 17.733], [3.703, 4.583, 21.451], [0.212, 9.611, 19.391], [7.204, 9.834, 21.446], [2.005, 7.065, 18.049], [3.703, 9.833, 21.449], [5.405, 3.2, 19.374], [1.952, 9.878, 23.406], [1.954, 0.748, 21.933], [0.205, 7.111, 21.643], [8.955, 0.749, 21.931], [5.455, 2.188, 23.457], [5.454, 4.629, 23.408], [7.065, 2.034, 14.144], [9.0, 5.687, 19.855], [7.205, 3.333, 23.032], [3.705, 1.861, 21.643], [1.952, 3.208, 19.74], [3.704, 7.11, 21.646], [7.203, 4.584, 21.449], [1.952, 4.628, 23.409], [7.164, 4.309, 19.299], [8.955, 5.998, 21.933], [7.253, 9.72, 19.291], [7.166, 3.093, 17.573], [7.139, 0.575, 17.787], [1.947, 1.784, 18.322], [3.7, 4.347, 19.32], [8.954, 4.627, 23.406], [1.976, 0.476, 19.853], [8.938, 1.788, 17.871], [5.455, 9.879, 23.405], [0.188, 4.323, 19.305], [8.969, 7.057, 18.366], [3.705, 3.333, 23.033], [7.377, 4.436, 15.169], [5.625, 1.625, 14.31], [0.377, 2.98, 17.725], [6.419, 9.588, 13.026], [-0.02, 6.505, 16.353], [0.11, 9.68, 15.542], [8.052, 1.125, 14.859], [5.554, 8.463, 19.302], [3.681, 8.213, 17.632], [8.961, 8.48, 19.788], [9.006, 6.986, 16.067], [1.446, 6.798, 16.004], [2.737, 4.401, 15.44], [7.579, 7.704, 16.286], [5.116, 1.643, 15.802], [4.562, 9.378, 15.325]]}, "run_times": ["melt and quench of 2 cells with the learned potential PET-MAD, 64 runs (160 atoms): 2,158 to 6,108 s each on 4 vCPUs (AMD EPYC, Intel Xeon).", "r²SCAN relaxation, 128 runs (160 atoms): 242 to 1,417 s each on 16 vCPUs (AMD EPYC, Intel Xeon).", "HSE06 single point, 4 runs (160 atoms): 644 to 973 s each on 16 vCPUs (AMD EPYC, Intel Xeon)."]}